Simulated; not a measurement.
{"series": "ZrO2 with 2n La on cation sites and n anion vacancies, in a cell of 32 formula units, with the dopants in quasi-random arrangement 3, stress-free", "what_changes": "the number n", "about": "These values are gathered from the members' own records, and the series may have further members that aren't given here. A pair of members is compared in the methods that have both. The methods disagree on it if two put it in opposite orders, each by more than any stated margin, and it's otherwise too close to tell if one is within that margin. Signs are counted likewise. A percentage is null where the mean size is within the margin. Agreement between methods doesn't show that they're right.", "quantities": [{"quantity": "the monoclinic (P2₁/c) phase's energy over the polar phase's, in meV per formula unit", "methods_and_checks": ["DFT, from structures that the learned potential PET-MAD proposed. Each semilocal functional has its own relaxations, and any other method is a single point on those of r²SCAN+rVV10. The nearest checks against measurements follow, for r²SCAN+rVV10. The tetragonal phase's energy over the monoclinic's at 0 K, against the heats of that change in hot HfO2 and ZrO2: 28% too high on 2 values (mark 30%); the change is 98% off. This missed our marks. Whether the dopants with which one lab found a high remanent polarisation (Y, La, Sr, Ba, Nd, Sm and Er) favour polar over monoclinic HfO2, at 6.25%, more than those with a low one (Al, Ga, In, Mg, Co and Ni): 42 of 42 pairs go the right way. This met our marks. The order within either group wasn't tested. Which way HfO2's phases move with more Y, Sr, Ba, Mg or Ce, against experiment: 5 of 6 go the right way. This met our marks. The wrong one is Mg's."], "members": [{"member": "n = 0 (Zr32O64)", "r²SCAN+rVV10": -34.2, "r²SCAN": -50.4, "PBEsol": -52.7, "LDA": -39.5, "HSE06": -62.7, "RPA@r²SCAN": -39.3}, {"member": "n = 1 (Zr30La2O63)", "r²SCAN+rVV10": -12.1, "r²SCAN": -26.0, "PBEsol": -27.6, "LDA": -13.3, "HSE06": -34.2}, {"member": "n = 2 (Zr28La4O62)", "note": "Its own record lists a doubt. Of two searches for the stress-free monoclinic phase, before any neutral vacancy was added, the less distorted cell was kept, which lay 19% of the way to another phase or variant. The other, at 39%, was 2 meV per formula unit lower in r²SCAN+rVV10.", "r²SCAN": -17.3, "PBEsol": -17.7, "LDA": -7.5, "HSE06": -24.0}]}, {"quantity": "the tetragonal (P4₂/nmc) phase's energy over the polar phase's, in meV per formula unit", "methods_and_checks": ["DFT, from structures that the learned potential PET-MAD proposed. Each semilocal functional has its own relaxations, and any other method is a single point on those of r²SCAN+rVV10. The nearest checks against measurements follow, for r²SCAN+rVV10. The tetragonal phase's energy over the monoclinic's at 0 K, against the heats of that change in hot HfO2 and ZrO2: 28% too high on 2 values (mark 30%); the change is 98% off. This missed our marks. Whether the dopants with which one lab found a high remanent polarisation (Y, La, Sr, Ba, Nd, Sm and Er) favour polar over monoclinic HfO2, at 6.25%, more than those with a low one (Al, Ga, In, Mg, Co and Ni): 42 of 42 pairs go the right way. This met our marks. The order within either group wasn't tested. Which way HfO2's phases move with more Y, Sr, Ba, Mg or Ce, against experiment: 5 of 6 go the right way. This met our marks. The wrong one is Mg's."], "members": [{"member": "n = 0 (Zr32O64)", "r²SCAN+rVV10": 26.8, "r²SCAN": 30.4, "PBEsol": 26.0, "LDA": 10.1, "HSE06": 31.7, "RPA@r²SCAN": 24.3}, {"member": "n = 1 (Zr30La2O63)", "r²SCAN+rVV10": -7.8, "r²SCAN": -3.0, "PBEsol": -6.3, "LDA": -21.2, "HSE06": -0.8}, {"member": "n = 2 (Zr28La4O62)", "note": "Its own record lists a doubt. The cell that is listed as tetragonal is so only on average. It has distorted with the cell's own period, and only 19% of the Hf and Zr that could have eight bonds keep them. An undistorted tetragonal phase would lie higher.", "r²SCAN": -58.5, "PBEsol": -61.2, "LDA": -75.6, "HSE06": -60.8}]}, {"quantity": "the polar phase's gap, in eV", "methods_and_checks": ["DFT, from structures that the learned potential PET-MAD proposed. Each semilocal functional has its own relaxations, and any other method is a single point on those of r²SCAN+rVV10. The gap counts a defect's level. The nearest checks against measurements follow. The HSE06 gap, against a film of Hf0.5Zr0.5O2: 6% too high on 1 value (mark 10%). This met our marks."], "members": [{"member": "n = 0 (Zr32O64)", "r²SCAN+rVV10": 4.4, "r²SCAN": 4.4, "PBEsol": 3.87, "LDA": 3.9, "HSE06": 5.52, "G₀W₀@r²SCAN": 5.76}, {"member": "n = 1 (Zr30La2O63)", "r²SCAN+rVV10": 4.05, "r²SCAN": 4.07, "PBEsol": 3.58, "LDA": 3.6, "HSE06": 5.16}, {"member": "n = 2 (Zr28La4O62)", "r²SCAN+rVV10": 4.1, "r²SCAN": 4.13, "PBEsol": 3.62, "LDA": 3.61, "HSE06": 5.19}], "agreement": {"margin": 0.03, "all methods": {"on_each_member's_sign": {"agree": 3, "disagree": 0}, "on_each_pair's_order": {"agree": 2, "disagree": 0, "too_close_to_tell": 1}}, "r²SCAN against r²SCAN+rVV10": {"on_each_member's_sign": {"agree": 3, "disagree": 0}, "on_each_pair's_order": {"agree": 3, "disagree": 0}, "mean_difference": 0.0167, "mean_absolute_difference_as_percent_of_the_mean_size": 0.4, "mean_absolute_difference_in_changes_between_members_as_percent_of_their_mean_size": 8.6}, "PBEsol against r²SCAN+rVV10": {"on_each_member's_sign": {"agree": 3, "disagree": 0}, "on_each_pair's_order": {"agree": 3, "disagree": 0}, "mean_difference": -0.493, "mean_absolute_difference_as_percent_of_the_mean_size": 11.8, "mean_absolute_difference_in_changes_between_members_as_percent_of_their_mean_size": 17.1}, "LDA against r²SCAN+rVV10": {"on_each_member's_sign": {"agree": 3, "disagree": 0}, "on_each_pair's_order": {"agree": 2, "disagree": 0, "too_close_to_tell": 1}, "mean_difference": -0.48, "mean_absolute_difference_as_percent_of_the_mean_size": 11.5, "mean_absolute_difference_in_changes_between_members_as_percent_of_their_mean_size": 14.3}, "HSE06 against r²SCAN+rVV10": {"on_each_member's_sign": {"agree": 3, "disagree": 0}, "on_each_pair's_order": {"agree": 2, "disagree": 0, "too_close_to_tell": 1}, "mean_difference": 1.11, "mean_absolute_difference_as_percent_of_the_mean_size": 26.5, "mean_absolute_difference_in_changes_between_members_as_percent_of_their_mean_size": 8.6}}}, {"quantity": "the barrier to uniform reversal by the tetragonal structure, in meV per formula unit", "methods_and_checks": ["DFT, from structures that the learned potential PET-MAD proposed. Each semilocal functional has its own relaxations, and any other method is a single point on those of r²SCAN+rVV10. A barrier is its top over the starting state, so it leaves out the larger climb from any lower structure on the way. Barriers have no measured values. The nearest checks against measurements follow, for r²SCAN+rVV10. The steepest slope of a uniform reversal's energy against its polarisation, on the route where it's least, against the coercive fields along c of (111) HfO2 films with Ce, Y or Zr: 7.7 times as large on 5 values (mark 50%). This missed our marks. Films switch by nuclei and moving walls."], "members": [{"member": "n = 0 (Zr32O64)", "r²SCAN+rVV10": 42.2, "r²SCAN": 40.8, "PBEsol": 41.5, "LDA": 39.0, "HSE06": 41.1, "RPA@r²SCAN": 45.6}, {"member": "n = 1 (Zr30La2O63)", "r²SCAN+rVV10": 14.9, "r²SCAN": 15.9, "PBEsol": 13.7, "LDA": 9.1, "HSE06": 16.2}, {"member": "n = 2 (Zr28La4O62)", "note": "No value, as the reversed state relaxed to a structure nearer to the tetragonal phase."}], "agreement": {"margin": 2.0, "all methods": {"on_each_member's_sign": {"agree": 2, "disagree": 0}, "on_each_pair's_order": {"agree": 1, "disagree": 0}}, "r²SCAN against r²SCAN+rVV10": {"on_each_member's_sign": {"agree": 2, "disagree": 0}, "on_each_pair's_order": {"agree": 1, "disagree": 0}, "mean_difference": -0.2, "mean_absolute_difference_as_percent_of_the_mean_size": 4.2, "mean_absolute_difference_in_changes_between_members_as_percent_of_their_mean_size": 8.8}, "PBEsol against r²SCAN+rVV10": {"on_each_member's_sign": {"agree": 2, "disagree": 0}, "on_each_pair's_order": {"agree": 1, "disagree": 0}, "mean_difference": -0.95, "mean_absolute_difference_as_percent_of_the_mean_size": 3.3, "mean_absolute_difference_in_changes_between_members_as_percent_of_their_mean_size": 1.8}, "LDA against r²SCAN+rVV10": {"on_each_member's_sign": {"agree": 2, "disagree": 0}, "on_each_pair's_order": {"agree": 1, "disagree": 0}, "mean_difference": -4.5, "mean_absolute_difference_as_percent_of_the_mean_size": 15.8, "mean_absolute_difference_in_changes_between_members_as_percent_of_their_mean_size": 9.5}, "HSE06 against r²SCAN+rVV10": {"on_each_member's_sign": {"agree": 2, "disagree": 0}, "on_each_pair's_order": {"agree": 1, "disagree": 0}, "mean_difference": 0.1, "mean_absolute_difference_as_percent_of_the_mean_size": 4.2, "mean_absolute_difference_in_changes_between_members_as_percent_of_their_mean_size": 8.8}}}, {"quantity": "the barrier to uniform reversal across the cation planes, in meV per formula unit", "methods_and_checks": ["DFT, from structures that the learned potential PET-MAD proposed. Each semilocal functional has its own relaxations, and any other method is a single point on those of r²SCAN+rVV10. A barrier is its top over the starting state, so it leaves out the larger climb from any lower structure on the way. Barriers have no measured values. The nearest checks against measurements follow, for r²SCAN+rVV10. The steepest slope of a uniform reversal's energy against its polarisation, on the route where it's least, against the coercive fields along c of (111) HfO2 films with Ce, Y or Zr: 7.7 times as large on 5 values (mark 50%). This missed our marks. Films switch by nuclei and moving walls."], "members": [{"member": "n = 0 (Zr32O64)", "r²SCAN+rVV10": 129.1, "r²SCAN": 142.4, "PBEsol": 134.8, "LDA": 130.7, "HSE06": 163.8, "RPA@r²SCAN": 144.0}, {"member": "n = 1 (Zr30La2O63)", "r²SCAN+rVV10": 131.2, "r²SCAN": 139.1, "PBEsol": 133.3, "LDA": 137.8, "HSE06": 155.8}, {"member": "n = 2 (Zr28La4O62)", "note": "Its own record lists a doubt. On the route across the cation planes, in r²SCAN+rVV10, r²SCAN, PBEsol and LDA, an atom ends on another site than its own, as when it fills a vacancy. That hop is part of the route's energies and of the charge that it moves.", "r²SCAN+rVV10": 154.2, "r²SCAN": 159.0, "PBEsol": 151.4, "LDA": 158.9, "HSE06": 170.4}], "agreement": {"margin": 2.0, "all methods": {"on_each_member's_sign": {"agree": 3, "disagree": 0}, "on_each_pair's_order": {"agree": 2, "disagree": 1}}, "r²SCAN against r²SCAN+rVV10": {"on_each_member's_sign": {"agree": 3, "disagree": 0}, "on_each_pair's_order": {"agree": 2, "disagree": 1}, "mean_difference": 8.67, "mean_absolute_difference_as_percent_of_the_mean_size": 6.3, "mean_absolute_difference_in_changes_between_members_as_percent_of_their_mean_size": 33.9}, "PBEsol against r²SCAN+rVV10": {"on_each_member's_sign": {"agree": 3, "disagree": 0}, "on_each_pair's_order": {"agree": 2, "disagree": 0, "too_close_to_tell": 1}, "mean_difference": 1.67, "mean_absolute_difference_as_percent_of_the_mean_size": 2.6, "mean_absolute_difference_in_changes_between_members_as_percent_of_their_mean_size": 33.9}, "LDA against r²SCAN+rVV10": {"on_each_member's_sign": {"agree": 3, "disagree": 0}, "on_each_pair's_order": {"agree": 3, "disagree": 0}, "mean_difference": 4.3, "mean_absolute_difference_as_percent_of_the_mean_size": 3.1, "mean_absolute_difference_in_changes_between_members_as_percent_of_their_mean_size": 19.9}, "HSE06 against r²SCAN+rVV10": {"on_each_member's_sign": {"agree": 3, "disagree": 0}, "on_each_pair's_order": {"agree": 2, "disagree": 1}, "mean_difference": 25.2, "mean_absolute_difference_as_percent_of_the_mean_size": 18.2, "mean_absolute_difference_in_changes_between_members_as_percent_of_their_mean_size": 73.7}}}, {"quantity": "the barrier on the lowest free path found, in meV per formula unit", "methods_and_checks": ["DFT, from structures that the learned potential PET-MAD proposed. Each semilocal functional has its own relaxations, and any other method is a single point on those of r²SCAN+rVV10. A barrier is its top over the starting state, so it leaves out the larger climb from any lower structure on the way. On a free path the rows of atoms needn't reverse in step, so its barrier depends on the cell's size. The main method is r²SCAN+rVV10. The other methods have only the saddle that is highest in the main one. Barriers have no measured values. The nearest checks against measurements follow, for r²SCAN+rVV10. The steepest slope of a uniform reversal's energy against its polarisation, on the route where it's least, against the coercive fields along c of (111) HfO2 films with Ce, Y or Zr: 7.7 times as large on 5 values (mark 50%). This missed our marks. Films switch by nuclei and moving walls."], "members": [{"member": "n = 0 (Zr32O64)", "note": "Its rows are in step at its top.", "r²SCAN+rVV10": 42.2, "r²SCAN": 40.8, "PBEsol": 41.6, "LDA": 38.3, "HSE06": 40.9}, {"member": "n = 1 (Zr30La2O63)", "r²SCAN+rVV10": 10.2, "r²SCAN": 11.3, "PBEsol": 9.3, "LDA": 4.4, "HSE06": 11.5}, {"member": "n = 2 (Zr28La4O62)", "note": "Not every route had a reversed state to search towards. The free path began as the route across the cation planes. Its own record lists a doubt. On the route across the cation planes, in r²SCAN+rVV10, r²SCAN, PBEsol and LDA, an atom ends on another site than its own, as when it fills a vacancy. That hop is part of the route's energies and of the charge that it moves.", "r²SCAN+rVV10": 74.0, "r²SCAN": 73.4, "PBEsol": 69.8, "LDA": 74.2, "HSE06": 75.2}], "agreement": {"margin": 2.0, "all methods": {"on_each_member's_sign": {"agree": 3, "disagree": 0}, "on_each_pair's_order": {"agree": 3, "disagree": 0}}, "r²SCAN against r²SCAN+rVV10": {"on_each_member's_sign": {"agree": 3, "disagree": 0}, "on_each_pair's_order": {"agree": 3, "disagree": 0}, "mean_difference": -0.3, "mean_absolute_difference_as_percent_of_the_mean_size": 2.5, "mean_absolute_difference_in_changes_between_members_as_percent_of_their_mean_size": 3.9}, "PBEsol against r²SCAN+rVV10": {"on_each_member's_sign": {"agree": 3, "disagree": 0}, "on_each_pair's_order": {"agree": 3, "disagree": 0}, "mean_difference": -1.9, "mean_absolute_difference_as_percent_of_the_mean_size": 4.5, "mean_absolute_difference_in_changes_between_members_as_percent_of_their_mean_size": 5.6}, "LDA against r²SCAN+rVV10": {"on_each_member's_sign": {"agree": 3, "disagree": 0}, "on_each_pair's_order": {"agree": 3, "disagree": 0}, "mean_difference": -3.17, "mean_absolute_difference_as_percent_of_the_mean_size": 7.8, "mean_absolute_difference_in_changes_between_members_as_percent_of_their_mean_size": 9.4}, "HSE06 against r²SCAN+rVV10": {"on_each_member's_sign": {"agree": 3, "disagree": 0}, "on_each_pair's_order": {"agree": 3, "disagree": 0}, "mean_difference": 0.4, "mean_absolute_difference_as_percent_of_the_mean_size": 3.0, "mean_absolute_difference_in_changes_between_members_as_percent_of_their_mean_size": 4.1}}}, {"quantity": "the polarisation that reverses by the tetragonal structure, in μC/cm²", "methods_and_checks": ["DFT, from structures that the learned potential PET-MAD proposed. Each semilocal functional has its own relaxations, and any other method is a single point on those of r²SCAN+rVV10. The nearest checks against measurements follow, for r²SCAN+rVV10. The polarisation by the tetragonal route, against spontaneous ones inferred from Y-doped HfO2 films: 12% off on 3 values (mark 20%). This met our marks. That polarisation, against √3 times the remanent one of (111) HfO2 films with Ce, Y or Zr: 2.1 times as large on 5 values (mark 20%); the changes are 46% off; 2 of 2 go the right way. This missed our marks. A remanent value counts only the part of a film that is polar and switches."], "members": [{"member": "n = 0 (Zr32O64)", "r²SCAN+rVV10": 53.7, "r²SCAN": 51.7, "PBEsol": 54.5, "LDA": 56.4}, {"member": "n = 1 (Zr30La2O63)", "r²SCAN+rVV10": 41.1, "r²SCAN": 40.1, "PBEsol": 41.9, "LDA": 39.9}, {"member": "n = 2 (Zr28La4O62)", "note": "No value, as the reversed state relaxed to a structure nearer to the tetragonal phase."}], "agreement": {"margin": 0.3, "all methods": {"on_each_member's_sign": {"agree": 2, "disagree": 0}, "on_each_pair's_order": {"agree": 1, "disagree": 0}}, "r²SCAN against r²SCAN+rVV10": {"on_each_member's_sign": {"agree": 2, "disagree": 0}, "on_each_pair's_order": {"agree": 1, "disagree": 0}, "mean_difference": -1.5, "mean_absolute_difference_as_percent_of_the_mean_size": 3.2, "mean_absolute_difference_in_changes_between_members_as_percent_of_their_mean_size": 7.9}, "PBEsol against r²SCAN+rVV10": {"on_each_member's_sign": {"agree": 2, "disagree": 0}, "on_each_pair's_order": {"agree": 1, "disagree": 0}, "mean_difference": 0.8, "mean_absolute_difference_as_percent_of_the_mean_size": 1.7, "mean_absolute_difference_in_changes_between_members_as_percent_of_their_mean_size": 0.0}, "LDA against r²SCAN+rVV10": {"on_each_member's_sign": {"agree": 2, "disagree": 0}, "on_each_pair's_order": {"agree": 1, "disagree": 0}, "mean_difference": 0.75, "mean_absolute_difference_as_percent_of_the_mean_size": 4.1, "mean_absolute_difference_in_changes_between_members_as_percent_of_their_mean_size": 31.0}}}, {"quantity": "the polarisation that reverses across the cation planes, in μC/cm²", "methods_and_checks": ["DFT, from structures that the learned potential PET-MAD proposed. Each semilocal functional has its own relaxations, and any other method is a single point on those of r²SCAN+rVV10. The nearest checks against measurements follow, for r²SCAN+rVV10. The polarisation by the tetragonal route, against spontaneous ones inferred from Y-doped HfO2 films: 12% off on 3 values (mark 20%). This met our marks. That polarisation, against √3 times the remanent one of (111) HfO2 films with Ce, Y or Zr: 2.1 times as large on 5 values (mark 20%); the changes are 46% off; 2 of 2 go the right way. This missed our marks. A remanent value counts only the part of a film that is polar and switches."], "members": [{"member": "n = 0 (Zr32O64)", "r²SCAN+rVV10": 66.5, "r²SCAN": 67.8, "PBEsol": 66.2, "LDA": 66.1}, {"member": "n = 1 (Zr30La2O63)", "r²SCAN+rVV10": 69.2, "r²SCAN": 70.3, "PBEsol": 69.3, "LDA": 70.2}, {"member": "n = 2 (Zr28La4O62)", "note": "Its own record lists a doubt. On the route across the cation planes, in r²SCAN+rVV10, r²SCAN, PBEsol and LDA, an atom ends on another site than its own, as when it fills a vacancy. That hop is part of the route's energies and of the charge that it moves.", "r²SCAN+rVV10": 66.5, "r²SCAN": 68.0, "PBEsol": 67.1, "LDA": 67.7}], "agreement": {"margin": 0.3, "all methods": {"on_each_member's_sign": {"agree": 3, "disagree": 0}, "on_each_pair's_order": {"agree": 2, "disagree": 0, "too_close_to_tell": 1}}, "r²SCAN against r²SCAN+rVV10": {"on_each_member's_sign": {"agree": 3, "disagree": 0}, "on_each_pair's_order": {"agree": 2, "disagree": 0, "too_close_to_tell": 1}, "mean_difference": 1.3, "mean_absolute_difference_as_percent_of_the_mean_size": 1.9, "mean_absolute_difference_in_changes_between_members_as_percent_of_their_mean_size": 14.8}, "PBEsol against r²SCAN+rVV10": {"on_each_member's_sign": {"agree": 3, "disagree": 0}, "on_each_pair's_order": {"agree": 2, "disagree": 0, "too_close_to_tell": 1}, "mean_difference": 0.133, "mean_absolute_difference_as_percent_of_the_mean_size": 0.5, "mean_absolute_difference_in_changes_between_members_as_percent_of_their_mean_size": 33.3}, "LDA against r²SCAN+rVV10": {"on_each_member's_sign": {"agree": 3, "disagree": 0}, "on_each_pair's_order": {"agree": 2, "disagree": 0, "too_close_to_tell": 1}, "mean_difference": 0.6, "mean_absolute_difference_as_percent_of_the_mean_size": 1.3, "mean_absolute_difference_in_changes_between_members_as_percent_of_their_mean_size": 59.3}}}]}